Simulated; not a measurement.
{"formula": "Cs2LiMoBr6", "space_group": "Fm-3m", "property": "magnetic ground state among collinear orders", "method": {"name": "r²SCAN+U+rVV10 (U = 2.7 eV on Mo)", "program": "dft", "known_error": "On oxides and halides with a U in our tests, it told rightly whether a magnet has a net moment or is an antiferromagnet in 158 of 184, missed measured ordered moments by 0.3 μB on average, and gave an order to 10 of 11 that really have none. Its competing phases and elements may have used any of our builds. Put on one zero, their energies agreed within 0.13 meV per atom in nine of ten, but about one magnetic run in fifty ended in another state."}, "notes": ["The moments are spins alone, and a site's is that within a sphere whose radius is about 0.4 of its atom's shortest bond. That holds only a third to three quarters of a 4d or 5d ion's spin."], "caution": "Some of these results are doubtful; see the notes after them.", "structure": {"cell": {"a": 10.716}, "sites": [["Cs", "8c", 0.25, 0.25, 0.25], ["Li", "4a", 0, 0, 0], ["Mo", "4b", 0.5, 0.5, 0.5], ["Br", "24e", 0.2551, 0, 0]], "relaxed_in": "r²SCAN+U+rVV10 (U = 2.7 eV on Mo)", "starting_structure": "a calculated one from the Alexandria database"}, "values": {"magnetic_order": "antiferromagnetic", "kind_of_order_is_decided_in_this_method": true, "net_moment_μB_per_formula_unit": 0.0, "site_moments_μB": {"Mo": [2.32, -2.32]}, "list_of_orders": [{"order": "the ground state's order (spins opposed in 2/3 of the Mo–Mo pairs at 7.58 Å)", "energy_meV_per_magnetic_atom": -3.4}, {"order": "spins opposed in half of the Mo–Mo pairs at 7.58 Å", "energy_meV_per_magnetic_atom": -2.5}, {"order": "parallel spins", "energy_meV_per_magnetic_atom": 0}, {"order": "no moments", "energy_meV_per_magnetic_atom": 3289}]}, "ground_state": {"method": "r²SCAN+U+rVV10", "program": "dft", "energy_above_hull_meV_per_atom": 1}, "notes_on_the_results": {"notes": ["By their coarse meshes of k-points, the list's energies can be several meV off.", "Spins are opposed in 2/3 of the Mo–Mo pairs at 7.58 Å and in none at 10.72 Å. The spins form alternating (100) layers, 5.4 Å apart. With its spins parallel, the net moment is 3.00 μB per formula unit, which counts the spin outside the spheres too.", "This is the lowest state found from four collinear starts. The list's distances and energies, per Mo, are from rougher runs with fewer k-points, on the structure relaxed from parallel spins. With the full k-points, and relaxed only where that promised a gain, this state lies 3.3 meV per Mo below parallel spins. Relaxing this order promised next to no gain, so its structure is the one to which the parallel start relaxed. In the list, the state at +3289 is a metal.", "The gap in r²SCAN+U+rVV10 may be too narrow, but a U on Mo or W can also open a gap in a crystal that is really a metal."]}}